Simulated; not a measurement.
{"series": "Ions by the loss of X from MoX5, in the gas", "what_changes": "the ligand X", "about": "These values are gathered from the members' own records, and the series may have further members that aren't given here. A pair of members is compared in the methods that have both. The methods disagree on it if two put it in opposite orders, each by more than any stated margin, and it's otherwise too close to tell if one is within that margin. Signs are counted likewise. A percentage is null where the mean size is within the margin. Agreement between methods doesn't show that they're right.", "quantities": [{"quantity": "the threshold at 0 K of dissociative attachment, with the electron on what is lost, in eV", "methods_and_checks": ["A threshold is the least energy that an electron has to bring for the parts at rest, with no barrier or resonance calculated, and a negative one means that the step gives out energy. Single points in PySCF, in a triple-zeta basis with diffuse functions (quadruple zeta for CCSD(T)), on ωB97X-D3(BJ) structures, with a shared spin–orbit shift and, unless the value is vertical, zero-point energy. A member may never have been made. Each ion has the lowest form that any start reached. Other isomers weren't searched for, and may lie lower. Thresholds of attachment aren't checked against measurements."], "members": [{"member": "e⁻ + MoH5 → MoH4 + H⁻ (X = H)", "ωB97M-V": 1.31, "PBE0-D3(BJ)": 1.45, "r²SCAN-D4": 1.42, "B2GP-PLYP-D3(BJ)": 1.56, "CCSD(T)": 1.44}, {"member": "e⁻ + MoMe5 → MoMe4 + CH3⁻ (X = Me)", "ωB97M-V": 1.17, "PBE0-D3(BJ)": 1.27, "r²SCAN-D4": 1.27, "B2GP-PLYP-D3(BJ)": 1.39, "CCSD(T)": 1.34}, {"member": "e⁻ + MoF5 → MoF4 + F⁻ (X = F)", "ωB97M-V": 0.62, "PBE0-D3(BJ)": 0.7, "r²SCAN-D4": 1.06, "B2GP-PLYP-D3(BJ)": 0.65, "CCSD(T)": 0.67}, {"member": "e⁻ + MoCl5 → MoCl4 + Cl⁻ (X = Cl)", "ωB97M-V": -1.91, "PBE0-D3(BJ)": -1.67, "r²SCAN-D4": -1.49, "B2GP-PLYP-D3(BJ)": -1.49, "CCSD(T)": -1.67}, {"member": "e⁻ + MoBr5 → MoBr4 + Br⁻ (X = Br)", "ωB97M-V": -2.27, "PBE0-D3(BJ)": -2.0, "r²SCAN-D4": -1.91, "B2GP-PLYP-D3(BJ)": -1.68, "CCSD(T)": -2.0}, {"member": "e⁻ + MoI5 → MoI4 + I⁻ (X = I)", "ωB97M-V": -2.56, "PBE0-D3(BJ)": -2.23, "r²SCAN-D4": -2.3, "B2GP-PLYP-D3(BJ)": -1.76, "CCSD(T)": -2.3}], "agreement": {"margin": 0.05, "all methods": {"on_each_member's_sign": {"agree": 6, "disagree": 0}, "on_each_pair's_order": {"agree": 15, "disagree": 0}}, "PBE0-D3(BJ) against ωB97M-V": {"on_each_member's_sign": {"agree": 6, "disagree": 0}, "on_each_pair's_order": {"agree": 15, "disagree": 0}, "mean_difference": 0.193, "mean_absolute_difference_as_percent_of_the_mean_size": 11.8, "mean_absolute_difference_in_changes_between_members_as_percent_of_their_mean_size": 5.8}, "r²SCAN-D4 against ωB97M-V": {"on_each_member's_sign": {"agree": 6, "disagree": 0}, "on_each_pair's_order": {"agree": 15, "disagree": 0}, "mean_difference": 0.282, "mean_absolute_difference_as_percent_of_the_mean_size": 17.2, "mean_absolute_difference_in_changes_between_members_as_percent_of_their_mean_size": 8.5}, "B2GP-PLYP-D3(BJ) against ωB97M-V": {"on_each_member's_sign": {"agree": 6, "disagree": 0}, "on_each_pair's_order": {"agree": 15, "disagree": 0}, "mean_difference": 0.385, "mean_absolute_difference_as_percent_of_the_mean_size": 23.5, "mean_absolute_difference_in_changes_between_members_as_percent_of_their_mean_size": 15.9}, "CCSD(T) against ωB97M-V": {"on_each_member's_sign": {"agree": 6, "disagree": 0}, "on_each_pair's_order": {"agree": 15, "disagree": 0}, "mean_difference": 0.187, "mean_absolute_difference_as_percent_of_the_mean_size": 11.4, "mean_absolute_difference_in_changes_between_members_as_percent_of_their_mean_size": 4.8}}}, {"quantity": "the threshold at 0 K of dissociative ionisation, in eV", "methods_and_checks": ["A threshold is the least energy that an electron has to bring for the parts at rest, with no barrier or resonance calculated, and a negative one means that the step gives out energy. Single points in PySCF, in a triple-zeta basis with diffuse functions (quadruple zeta for CCSD(T)), on ωB97X-D3(BJ) structures, with a shared spin–orbit shift and, unless the value is vertical, zero-point energy. A member may never have been made. Each ion has the lowest form that any start reached. Other isomers weren't searched for, and may lie lower. The check that follows covers only the members that are marked as within it. On 16 measured thresholds of dissociative ionisation (of halomethanes, three hydrides and three carbonyls), ωB97M-V is off by a mean of 0.25 eV (2.1%), which passes the limit of 3% that was set beforehand, as do its trends."], "members": [{"member": "e⁻ + MoH5 → MoH4⁺ (rearranged) + H + 2 e⁻ (X = H)", "note": "MoH4⁺ has 1 new H–H contact at a bonding distance (0.80 Å). So this value isn't comparable with an intact ion's.", "ωB97M-V": 10.0, "PBE0-D3(BJ)": 9.94, "r²SCAN-D4": 10.18, "B2GP-PLYP-D3(BJ)": 9.95, "CCSD(T)": 10.06}, {"member": "e⁻ + MoF5 → MoF4⁺ + F + 2 e⁻ (X = F)", "ωB97M-V": 13.51, "PBE0-D3(BJ)": 13.41, "r²SCAN-D4": 13.54, "B2GP-PLYP-D3(BJ)": 13.47, "CCSD(T)": 13.54}, {"member": "e⁻ + MoCl5 → MoCl4⁺ + Cl + 2 e⁻ (X = Cl)", "ωB97M-V": 10.65, "PBE0-D3(BJ)": 10.66, "r²SCAN-D4": 10.69, "B2GP-PLYP-D3(BJ)": 10.62, "CCSD(T)": 10.65}, {"member": "e⁻ + MoBr5 → MoBr4⁺ + Br + 2 e⁻ (X = Br)", "ωB97M-V": 9.6, "PBE0-D3(BJ)": 9.67, "r²SCAN-D4": 9.65, "B2GP-PLYP-D3(BJ)": 9.65, "CCSD(T)": 9.64}, {"member": "e⁻ + MoI5 → MoI4⁺ + I + 2 e⁻ (X = I)", "ωB97M-V": 8.58, "PBE0-D3(BJ)": 8.66, "r²SCAN-D4": 8.49, "B2GP-PLYP-D3(BJ)": 8.62, "CCSD(T)": 8.48}], "agreement": {"margin": 0.05, "all methods": {"on_each_member's_sign": {"agree": 5, "disagree": 0}, "on_each_pair's_order": {"agree": 10, "disagree": 0}}, "PBE0-D3(BJ) against ωB97M-V": {"on_each_member's_sign": {"agree": 5, "disagree": 0}, "on_each_pair's_order": {"agree": 10, "disagree": 0}, "mean_difference": 0.0, "mean_absolute_difference_as_percent_of_the_mean_size": 0.6, "mean_absolute_difference_in_changes_between_members_as_percent_of_their_mean_size": 4.5}, "r²SCAN-D4 against ωB97M-V": {"on_each_member's_sign": {"agree": 5, "disagree": 0}, "on_each_pair's_order": {"agree": 10, "disagree": 0}, "mean_difference": 0.042, "mean_absolute_difference_as_percent_of_the_mean_size": 0.7, "mean_absolute_difference_in_changes_between_members_as_percent_of_their_mean_size": 5.1}, "B2GP-PLYP-D3(BJ) against ωB97M-V": {"on_each_member's_sign": {"agree": 5, "disagree": 0}, "on_each_pair's_order": {"agree": 10, "disagree": 0}, "mean_difference": -0.006, "mean_absolute_difference_as_percent_of_the_mean_size": 0.4, "mean_absolute_difference_in_changes_between_members_as_percent_of_their_mean_size": 2.6}, "CCSD(T) against ωB97M-V": {"on_each_member's_sign": {"agree": 5, "disagree": 0}, "on_each_pair's_order": {"agree": 10, "disagree": 0}, "mean_difference": 0.006, "mean_absolute_difference_as_percent_of_the_mean_size": 0.4, "mean_absolute_difference_in_changes_between_members_as_percent_of_their_mean_size": 3.3}}}, {"quantity": "the threshold at 0 K of dissociative attachment, with the electron on what remains, in eV", "methods_and_checks": ["A threshold is the least energy that an electron has to bring for the parts at rest, with no barrier or resonance calculated, and a negative one means that the step gives out energy. Single points in PySCF, in a triple-zeta basis with diffuse functions (quadruple zeta for CCSD(T)), on ωB97X-D3(BJ) structures, with a shared spin–orbit shift and, unless the value is vertical, zero-point energy. A member may never have been made. Each ion has the lowest form that any start reached. Other isomers weren't searched for, and may lie lower. Thresholds of attachment aren't checked against measurements."], "members": [{"member": "e⁻ + MoH5 → MoH4⁻ + H (X = H)", "ωB97M-V": 0.8, "PBE0-D3(BJ)": 0.81, "r²SCAN-D4": 0.94, "B2GP-PLYP-D3(BJ)": 0.9, "CCSD(T)": 0.86}, {"member": "e⁻ + MoF5 → MoF4⁻ + F (X = F)", "note": "CCSD(T) is unsure, since its triples move it by 0.65 eV for this value.", "ωB97M-V": 1.5, "PBE0-D3(BJ)": 1.6, "r²SCAN-D4": 2.13, "B2GP-PLYP-D3(BJ)": 1.61, "CCSD(T)": 1.47}, {"member": "e⁻ + MoCl5 → MoCl4⁻ + Cl (X = Cl)", "note": "CCSD(T) is unsure, since its triples move it by 0.87 eV for this value.", "ωB97M-V": -1.24, "PBE0-D3(BJ)": -0.84, "r²SCAN-D4": -0.43, "B2GP-PLYP-D3(BJ)": -0.65, "CCSD(T)": -0.98}, {"member": "e⁻ + MoBr5 → MoBr4⁻ + Br (X = Br)", "note": "ωB97M-V is 0.44 eV from CCSD(T) for this value, so the main value is unsure. CCSD(T) is unsure, since its triples move it by 0.91 eV for this value.", "ωB97M-V": -2.1, "PBE0-D3(BJ)": -1.54, "r²SCAN-D4": -1.2, "B2GP-PLYP-D3(BJ)": -1.11, "CCSD(T)": -1.66}, {"member": "e⁻ + MoI5 → MoI4⁻ + I (X = I)", "note": "ωB97M-V is 0.55 eV from CCSD(T) for this value, so the main value is unsure. CCSD(T) is unsure, since its triples move it by 0.92 eV for this value.", "ωB97M-V": -2.92, "PBE0-D3(BJ)": -2.24, "r²SCAN-D4": -2.09, "B2GP-PLYP-D3(BJ)": -1.55, "CCSD(T)": -2.37}], "agreement": {"margin": 0.05, "all methods": {"on_each_member's_sign": {"agree": 5, "disagree": 0}, "on_each_pair's_order": {"agree": 10, "disagree": 0}}, "PBE0-D3(BJ) against ωB97M-V": {"on_each_member's_sign": {"agree": 5, "disagree": 0}, "on_each_pair's_order": {"agree": 10, "disagree": 0}, "mean_difference": 0.35, "mean_absolute_difference_as_percent_of_the_mean_size": 20.4, "mean_absolute_difference_in_changes_between_members_as_percent_of_their_mean_size": 15.3}, "r²SCAN-D4 against ωB97M-V": {"on_each_member's_sign": {"agree": 5, "disagree": 0}, "on_each_pair's_order": {"agree": 10, "disagree": 0}, "mean_difference": 0.662, "mean_absolute_difference_as_percent_of_the_mean_size": 38.7, "mean_absolute_difference_in_changes_between_members_as_percent_of_their_mean_size": 14.7}, "B2GP-PLYP-D3(BJ) against ωB97M-V": {"on_each_member's_sign": {"agree": 5, "disagree": 0}, "on_each_pair's_order": {"agree": 10, "disagree": 0}, "mean_difference": 0.632, "mean_absolute_difference_as_percent_of_the_mean_size": 36.9, "mean_absolute_difference_in_changes_between_members_as_percent_of_their_mean_size": 29.1}, "CCSD(T) against ωB97M-V": {"on_each_member's_sign": {"agree": 5, "disagree": 0}, "on_each_pair's_order": {"agree": 10, "disagree": 0}, "mean_difference": 0.256, "mean_absolute_difference_as_percent_of_the_mean_size": 15.7, "mean_absolute_difference_in_changes_between_members_as_percent_of_their_mean_size": 13.1}}}]}